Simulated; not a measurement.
{"formula": "Sc2NiAs2", "space_group": "P6_3mc", "property": "electric field gradients and quadrupole couplings", "method": {"name": "r²SCAN", "program": "our DFT code", "known_error": "In our tests on 74 crystals, 83 quadrupole couplings of various elements lay typically 10% from the measured ones, and within 25% four times in five, though small ones can be far off."}, "notes": ["The gradients are for atoms at rest. Vzz is the tensor's principal value of largest size. A coupling is the size of eQVzz/h, for the isotope's tabulated quadrupole moment Q (Stone, IAEA, INDC(NDS)-0833, 2021). A site's number counts its element's sites in the structure's order.", "The gradient at Ni is less sure than the known error says. In our repeats of gradients over 0.3 × 10²¹ V/m² that passed our other checks, our DFT code's and VASP's sizes differed by over a quarter at 17 of 48 sites of Ni and 12 of 44 of Ir, against 4% of all others."], "caution": "Some of these results are doubtful; see the notes after them.", "structure": {"cell": {"a": 3.994, "c": 12.684}, "sites": [["Sc", "2b", "1/3", "2/3", 0], ["Sc", "2b", "1/3", "2/3", 0.2676], ["Ni", "2a", 0, 0, 0.099], ["As", "2a", 0, 0, 0.3924], ["As", "2b", "1/3", "2/3", 0.644]], "relaxed_in": "r²SCAN", "starting_structure": "a calculated one, made by putting other elements into a structure from the Materials Project or the Crystallography Open Database and relaxing it with the learned potential PET-OMat"}, "values": {"sites": {"Sc1": {"Vzz_1e21_V_per_m2": 0.84, "asymmetry": 0.0, "isotope": "45Sc", "quadrupole_coupling_size_MHz": 4.49, "highest_NQR_line_MHz": 0.961}, "Sc2": {"Vzz_1e21_V_per_m2": -0.15, "asymmetry": 0.0, "isotope": "45Sc", "quadrupole_coupling_size_MHz": 0.807, "highest_NQR_line_MHz": 0.173}, "Ni": {"Vzz_1e21_V_per_m2": 0.41, "asymmetry": 0.0, "isotope": "61Ni", "quadrupole_coupling_size_MHz": 1.62, "highest_NQR_line_MHz": 0.812}, "As1": {"Vzz_1e21_V_per_m2": 9.77, "asymmetry": 0.0, "Vzz_axis": "along c (towards a neighbouring Ni)", "isotope": "75As", "quadrupole_coupling_size_MHz": 73.5, "highest_NQR_line_MHz": 36.7}, "As2": {"Vzz_1e21_V_per_m2": -3.07, "asymmetry": 0.0, "Vzz_axis": "along c", "isotope": "75As", "quadrupole_coupling_size_MHz": 23.1, "highest_NQR_line_MHz": 11.5}}}, "ground_state": {"method": "r²SCAN", "program": "our DFT code", "energy_above_hull_meV_per_atom": 10, "magnetic_order": "none"}, "notes_on_the_results": {"notes": ["By Löwdin's projections, As1's p orbital along the axis of Vzz holds 1.32 electrons, and the two across it 1.42 each on average; As2's p orbital along the axis of Vzz holds 1.40 electrons, and the two across it 1.37 each on average. These counts move charge from anions to cations, so they compare only between sites with like neighbours, and to about 0.03 electron. In our tests an imbalance of under 0.2 electron followed the gradient poorly.", "At Sc1, Sc2 and Ni, a coarser mesh of k-points may change the gradient by up to a quarter, or by 0.04 × 10²¹ V/m² where it is small."]}, "run_times": {"this_property": ["Our DFT code, r²SCAN single point with electric field gradients (10 atoms, 3,087 k-points): 29 s on 16 vCPUs (AMD EPYC).", "Our DFT code, r²SCAN single point with electric field gradients (10 atoms, 1,280 k-points): 35 s on 4 vCPUs (AMD EPYC).", "Our DFT code, r²SCAN single point (10 atoms, 588 k-points): 34 s on 4 vCPUs (AMD EPYC).", "Together these used 12 vCPU-minutes."]}}